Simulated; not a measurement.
{"formula": "IrSe2", "space_group": "C2/m", "property": "plasma frequency and Fermi velocity", "method": {"name": "r²SCAN", "program": "The DFT code and BoltzTraP2 26.3.1", "known_error": "In our tests on 28 metals, its plasma frequencies missed the measured ones by 13% in the median and were mostly too high, most of all in the magnets Fe and FeSn, at 1.7 and 2.6 times the measured."}, "notes": ["BoltzTraP2 interpolated the bands from 319 irreducible k-points. The sums over the Fermi surface are at 300 K, without spin–orbit coupling. The plasma frequency is Drude's, unscreened. All electrons are taken to have one mean free path λ, which isn't calculated. Correlations that make electrons heavier are left out."], "structure": {"cell": {"a": 18.621, "b": 3.754, "c": 5.025, "beta": 89.98}, "sites": [["Ir", "2a", 0, 0, 0], ["Ir", "4i", 0.3406, 0, 0.4928], ["Se", "4i", 0.1219, 0, 0.7939], ["Se", "4i", 0.2189, 0, 0.2625], ["Se", "4i", 0.4571, 0, 0.7142]], "relaxed_in": "r²SCAN", "starting_structure": "a calculated one from the Alexandria database"}, "values": {"plasma_frequency_eV": 1.98, "rms_fermi_velocity_1e5_m_per_s": 3.55, "resistivity_times_mean_free_path_1e-16_ohm_m2": 47.6, "lowest_plasma_frequency_eV": 1.29, "highest_plasma_frequency_eV": 2.3, "resistivity_times_mean_free_path_along_best_axis_1e-16_ohm_m2": 35.4, "resistivity_times_mean_free_path_along_worst_axis_1e-16_ohm_m2": 94.1}, "ground_state": {"method": "r²SCAN", "program": "dft", "energy_above_hull_meV_per_atom": 25, "magnetic_order": "none"}, "notes_on_the_results": {"notes": ["The plasma frequency is 2.30 eV along b, 2.18 at 29° from c and 1.29 at 13° from [10−1], with a root mean square of 1.98. On their own k-mesh, these sums have 0.23 states per eV and atom at the Fermi level.", "The resistivity times λ is 35.4 × 10⁻¹⁶ Ω m² along b, 41.3 at 26° from c and 94.1 at 10° from [10−1], with a harmonic mean of 47.6.", "The remaining notes are on the crystal's structure and ground state.", "The crystal lies 25 meV per atom above another structure of this formula, a measured one (COD 9009096) in space group Pnma."]}, "run_times": {"this_property": ["r²SCAN single point with band energies, 3 runs (9 atoms, 288 k-points): from 9 s (bands at 319 k-points) to 40 s (bands at 320 k-points) on 16 vCPUs, summing to 61 s.", "BoltzTraP2, band interpolation and Boltzmann transport, 2 runs (9 atoms, 2 bands): 3 s (128 irreducible k-points) and 3 s (319 irreducible k-points) on 4 vCPUs (AMD EPYC).", "Together these used 17 vCPU-minutes."]}}